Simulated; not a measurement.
{"formula": "Ba2BiInTe5", "space_group": "Cmc2_1", "property": "Bader charges", "method": {"name": "r²SCAN+rVV10, with Bader's analysis of the density", "program": "our DFT code", "known_error": "In our tests on over 100 crystals, our DFT code's and VASP's mean charges of an element differed by 0.01 e in the median, and by about 0.3 e at most, in perchlorates, where our DFT code's match a calculation with all the electrons."}, "notes": ["Sites are numbered by element in the order of the structure's list, and are given only where an element's atoms differ by 0.05 e or more.", "A Bader charge is not an oxidation state: in a salt it's usually smaller, and in an alloy it also counts how the atoms share the space.", "Our own script averages the atoms' charges, and gives any maximum of the density on a bond between two like atoms of a non-metal or metalloid to those atoms.", "The values leave out spin–orbit coupling.", "The remaining notes are on the crystal's structure and ground state.", "The ground state's two gaps alone don't show whether spin–orbit coupling has inverted the bands.", "Without spin–orbit coupling, the gap in r²SCAN+rVV10 of a compound of Pb, Bi or Po can be far wider than the real one, as it is in PbTe and Bi₂Te₃.", "With spin–orbit coupling a gap in r²SCAN+rVV10 is usually too narrow, unless the bands are inverted, so it needn't be nearer the real one than the gap without."], "values": {"mean_charges_e": {"Ba": 1.42, "Bi": 0.84, "In": 0.78, "Te": -0.89}, "charges_of_unlike_sites_e": {"Te1": -0.7, "Te2": -0.89, "Te3": -0.85, "Te4": -1.02, "Te5": -1.01}, "mean_basin_volumes_Å3": {"Ba": 28.8, "Bi": 26.9, "In": 23.6, "Te": 44.6}}, "structure": {"cell": {"a": 4.601, "b": 20.481, "c": 14.047}, "sites": [["Ba", "4a", 0, 0.1135, 0], ["Ba", "4a", 0, 0.1278, 0.3732], ["Bi", "4a", 0, 0.2149, 0.6637], ["In", "4a", 0, 0.4377, 0.2452], ["Te", "4a", 0, 0.0473, 0.6294], ["Te", "4a", 0, 0.2837, 0.0166], ["Te", "4a", 0, 0.3086, 0.323], ["Te", "4a", 0, 0.3583, 0.6846], ["Te", "4a", 0, 0.4962, 0.916]], "relaxed_in": "r²SCAN+rVV10", "starting_structure": "a calculated one from the Alexandria database"}, "ground_state": {"method": "r²SCAN+rVV10", "program": "our DFT code", "energy_above_hull_meV_per_atom": 0, "magnetic_order": "none"}, "run_times": {"this_property": ["Our DFT code, r²SCAN+rVV10 single point with Bader charges (18 atoms, 81 k-points): 39 s on 16 vCPUs (AMD EPYC)."]}}